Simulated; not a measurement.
{"formula": "C5H9N9O2S", "space_group": "P-1", "property": "refractive index and optical absorption", "method": {"name": "r²SCAN+rVV10 by independent particles, moved to HSE06's gap, without excitons, local fields, phonons or spin–orbit coupling", "program": "dft", "known_error": "In our tests on three crystals of molecules or rare-gas atoms the refractive index was 6 to 9% too high, partly because their relaxed cells are denser than the measured ones."}, "notes": ["Local fields, which are strong in a molecule or a molecular ion, would lower the index most along its bonds, and can halve the birefringence, though they hardly changed a carbonate's.", "The onsets rest on HSE06's gap, which is too narrow in such crystals, and leave out excitons, which lower a real edge and so take back much of that error, or reverse it. In our two tests, that gap lay 0.3 and 0.4 eV above the measured edge of absorption.", "The remaining notes are on the crystal's structure and ground state.", "In a crystal of molecules, the gap in r²SCAN+rVV10 was typically 35 to 45% narrower than by G₀W₀ in our tests."], "caution": "Some of these results are doubtful; see the notes after them.", "structure": {"cell": {"a": 4.359, "b": 10.285, "c": 12.067, "alpha": 67.63, "beta": 84.34, "gamma": 90.44}, "sites": [["C", "2i", 0.0239, 0.2321, 0.2715], ["C", "2i", 0.0645, 0.7235, 0.629], ["C", "2i", 0.0686, 0.2111, 0.4837], ["C", "2i", 0.3439, 0.8306, 0.1143], ["C", "2i", 0.3517, 0.5676, 0.1109], ["H", "2i", 0.1199, 0.6959, 0.3899], ["H", "2i", 0.0936, 0.8166, 0.1232], ["H", "2i", 0.1012, 0.5581, 0.13], ["H", "2i", 0.3638, 0.0746, 0.3323], ["H", "2i", 0.415, 0.9014, 0.1559], ["H", "2i", 0.419, 0.6239, 0.0148], ["H", "2i", 0.4379, 0.8685, 0.0197], ["H", "2i", 0.4547, 0.4655, 0.1434], ["H", "2i", 0.4858, 0.5058, 0.5993], ["O", "2i", 0.3441, 0.5854, 0.56], ["O", "2i", 0.3251, 0.6057, 0.316], ["N", "2i", 0.0243, 0.2374, 0.5851], ["N", "2i", 0.0571, 0.2158, 0.0997], ["N", "2i", 0.0877, 0.7181, 0.8347], ["N", "2i", 0.2017, 0.155, 0.6645], ["N", "2i", 0.2315, 0.1374, 0.2685], ["N", "2i", 0.2589, 0.6246, 0.6524], ["N", "2i", 0.2492, 0.1286, 0.1607], ["N", "2i", 0.273, 0.112, 0.5011], ["N", "2i", 0.3497, 0.0804, 0.6127], ["S", "2i", 0.4959, 0.3344, 0.8111]], "relaxed_in": "r²SCAN+rVV10", "starting_structure": "a measured one from the Crystallography Open Database"}, "values": {"refractive_index_at_long_wavelengths": 1.76, "electronic_permittivity": 3.1, "refractive_index_at_589_nm": 1.8, "refractive_index_at_589_nm_by_polarisation": {"at 43° from a": 1.53, "at 20° from c": 1.86, "at 38° from b": 2.0}, "birefringence_at_long_wavelengths": 0.412, "birefringence_at_589_nm": 0.469, "abbe_number": 24, "onset_of_direct_absorption_at_1_per_μm_eV": 4.03, "onset_above_band_gap_eV": 0.34, "onset_of_direct_absorption_at_10_per_μm_eV": 4.16, "direct_absorption_at_589_nm_per_μm": 0, "efficiency_of_an_ideal_solar_cell_0.5_μm_thick_by_direct_absorption_percent": 0.0}, "ground_state": {"method": "r²SCAN+rVV10", "program": "dft", "energy_above_hull_meV_per_atom": 359, "magnetic_order": "none"}, "notes_on_the_results": {"notes": ["Every transition is moved up by 1.04 eV, which makes the least direct gap 4.01 eV, as in HSE06. The band gap in HSE06 is 3.69 eV, and without phonons nothing is absorbed between the two.", "The transition across r²SCAN+rVV10's least direct gap, at Γ, is forbidden or nearly so: its Kane energy 2|p|²/m is under 0.01 eV. The first transition at that point whose mean Kane energy is 1 eV or more lies 2.82 eV higher.", "Some polarisation reaches 1 per μm at 4.01 eV, but from 4.80 to 4.99 eV none does, and only at 5.34 eV do they all. The first polarisation lies at 37° from b and the last at 41° from b, 67° apart. In between, the strongest absorption falls back to 0.15 per μm, at 4.82 eV.", "Up to 11 eV, the mean ε₂, smoothed by 0.1 eV, has 5 peaks, of which the lowest in energy and the most prominent are 3.1 at 4.4 eV, 2.6 at 5.8 eV, 2.6 at 6.8 eV and 2.4 at 7.8 eV.", "A weaker band lies below the main absorption, and the onset at 1 per μm may be either's."]}, "run_times": {"this_property": ["HSE06 single point with band energies (52 atoms, 20 k-points, bands at 4 k-points): 40 s on 32 vCPUs (AMD EPYC).", "r²SCAN+rVV10 single point with independent-particle optics (52 atoms, 48 k-points, 215 bands, k·p interpolation between the k-points): 78 s on 16 vCPUs (Intel Xeon).", "r²SCAN+rVV10 single point with independent-particle optics (52 atoms, 48 k-points, 1 k-point for the optics, 72 empty bands): 42 s on 16 vCPUs (Intel Xeon).", "Together these used 53 vCPU-minutes."]}}